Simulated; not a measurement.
{"formula": "LaIr2Sn2", "space_group": "P2_1/m", "property": "orbital make-up of the electronic states", "method": {"name": "r²SCAN, with Löwdin's projections of the states", "program": "our DFT code", "known_error": "In our tests on 61 crystals, our DFT code and VASP agreed within 0.05 eV on a centre and 1 point on a share nine times in ten, but another choice of orbitals often changes a share by 10 to 60% of itself, and typically moves a centre by 0.1 eV, or by 0.3 for an early metal's d and 0.7 for a metal's p."}, "notes": ["Our DFT code projects the states on free atoms' orbitals, made orthogonal by Löwdin's method, and our own script averages over energy, so counts and shares are approximate.", "A shell's centre is the mean energy of the middle 80% of its filled states, over all its element's atoms, and its marks are the means around their 10% and 90% points. Its count includes its share of the bonds, so a formally empty shell has one too.", "Energies are from the Fermi level, and states are counted down to −12 eV, or −17 for La 5d, Sn 5s and Sn 5p. A shell may have gaps between its marks, so its centre is a mean and needn't be a level. Weight in a distant band can pull a mark far out, and the centre too.", "Densities of states are of both spins, and are converged to about 5%, except beside narrow peaks and in dips. Those at the Fermi level are averaged over about 0.1 eV, so beside a steep edge they take in its tail.", "The rest of the states lies in shells that aren't named, such as most elements' outer s, or in no orbital, as between the atoms. Most metals' empty p shells aren't projected on, so their neighbours' counts and shares take in part of that weight.", "The d shell of La is wide enough to take in part of the neighbours' states, so its weight in the filled states and at the Fermi level can be too high.", "The f shell of La is empty in the free atom, so its count is mixed in from other states, and its weight in the filled states and at the Fermi level depends much on the projection.", "These states are calculated without spin–orbit coupling, which would split Ir 5d and Sn 5p."], "caution": "The crystal's structure or ground state is in some doubt; see the notes after the results.", "values": {"filled_shells": {"La 5d": {"electrons_per_atom": 2.0, "centre_eV": -2.69, "lower_mark_eV": -7.1, "upper_mark_eV": -0.4}, "La 4f": {"electrons_per_atom": 0.2, "centre_eV": -1.81, "lower_mark_eV": -4.4, "upper_mark_eV": -0.2}, "Ir 5d": {"electrons_per_atom": 8.2, "centre_eV": -2.65, "lower_mark_eV": -4.6, "upper_mark_eV": -1.0}, "Sn 5s": {"electrons_per_atom": 1.3, "centre_eV": -7.95, "lower_mark_eV": -9.7, "upper_mark_eV": -3.2}, "Sn 5p": {"electrons_per_atom": 2.6, "centre_eV": -3.39, "lower_mark_eV": -6.2, "upper_mark_eV": -0.7}}, "states_at_the_fermi_level_per_eV_per_atom": 0.64, "mean_states_per_eV_per_atom_in_ranges_from_the_fermi_level": {"−1.5 to 0 eV": 0.68, "−0.3 to 0 eV": 0.69, "0 to 0.3 eV": 0.55, "0 to 1.5 eV": 0.52}, "shares_at_the_fermi_level_percent": {"Ir 5d": 46, "Sn 5p": 22, "La 5d": 18, "Sn 5s": 4, "La 4f": 3, "the rest": 8}, "states_at_the_fermi_level_per_eV_per_atom_of_its_element": {"La 5d": 0.57, "La 4f": 0.089, "Ir 5d": 0.73, "Sn 5s": 0.061, "Sn 5p": 0.35}}, "structure": {"cell": {"a": 4.694, "b": 4.52, "c": 10.543, "beta": 95.29}, "sites": [["La", "2e", 0.2064, 0.25, 0.2529], ["Ir", "2e", 0.2815, 0.25, 0.6318], ["Ir", "2e", 0.851, 0.25, 0.0043], ["Sn", "2e", 0.3296, 0.25, 0.8803], ["Sn", "2e", 0.7544, 0.25, 0.5033]], "relaxed_in": "r²SCAN", "starting_structure": "a calculated one from the Alexandria database"}, "ground_state": {"method": "r²SCAN", "program": "our DFT code", "energy_above_hull_meV_per_atom": 19, "magnetic_order": "none"}, "notes_on_the_results": {"notes": ["Within 1.5 eV of the Fermi level the density of states, per eV and atom and averaged over about 0.1 eV, is highest (0.83) at −1.35 eV. Within 1.5 eV of the Fermi level it is lowest (0.44) at the upper end of that range.", "The remaining notes are on the crystal's structure and ground state.", "The crystal lies 19 meV per atom above another structure of this formula, one built by analogy with a form of LaIr₂Ge₂, in space group P4/nmm."]}, "run_times": {"this_property": ["Our DFT code, r²SCAN single point with density of states (10 atoms, 256 k-points, 1,470-point k-mesh for the density of states): 49 s on 16 vCPUs (AMD EPYC)."]}}